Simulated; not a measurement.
{"formula": "La3Co4Si4", "space_group": "I-43m", "property": "plasma frequency and Fermi velocity", "method": {"name": "r²SCAN", "program": "The DFT code and BoltzTraP2 26.3.1", "known_error": "In our tests on 28 metals, its plasma frequencies missed the measured ones by 13% in the median and were mostly too high, most of all in the magnets Fe and FeSn, at 1.7 and 2.6 times the measured."}, "notes": ["BoltzTraP2 interpolated the bands from 385 irreducible k-points. The sums over the Fermi surface are at 300 K, without spin–orbit coupling. The plasma frequency is Drude's, unscreened. All electrons are taken to have one mean free path λ, which isn't calculated. Correlations that make electrons heavier are left out.", "These are the figures of the magnetic order that is given, and can change much with that order.", "The remaining notes are on the crystal's structure and ground state.", "r²SCAN puts the magnetic metals Cr, Fe and Co too low in energy beside many of their compounds, so one that has been made can seem unstable, most of all where that element is among its competing phases.", "r²SCAN can give a metal moments that are too large, or that the real one lacks, and can choose the wrong order."], "caution": "The crystal's structure or ground state is in some doubt; see the notes after the results.", "values": {"plasma_frequency_eV": 1.98, "rms_fermi_velocity_1e5_m_per_s": 2.51, "resistivity_times_mean_free_path_1e-16_ohm_m2": 33.5}, "structure": {"cell": {"a": 7.311}, "sites": [["La", "6b", 0, 0.5, 0.5], ["Co", "8c", 0.1308, 0.1308, 0.1308], ["Si", "8c", 0.3143, 0.3143, 0.3143]], "relaxed_in": "r²SCAN", "starting_structure": "a calculated one from the Alexandria database"}, "ground_state": {"method": "r²SCAN", "program": "dft", "energy_above_hull_meV_per_atom": 45, "magnetic_order": "antiferromagnetic"}, "notes_on_the_results": {"notes": ["On their own k-mesh, these sums have 0.42 states per eV and atom at the Fermi level.", "The remaining notes are on the crystal's structure and ground state.", "Learned potentials relaxed some other structures of this formula and put them higher, and DFT didn't calculate them, so one may still be lower."]}, "run_times": {"this_property": ["r²SCAN single point with band energies, 9 runs (22 atoms, 256 k-points, spin-polarised): from 24 s (bands at 19 k-points) to 4.0 min (bands at 320 k-points) on 16 vCPUs (AMD EPYC), summing to 22 min.", "BoltzTraP2, band interpolation and Boltzmann transport, 5 runs (22 atoms, 10 bands): from 4 s (19 irreducible k-points) to 9 s (385 irreducible k-points) on 4 vCPUs (AMD EPYC), summing to 25 s.", "Together these used 5.8 vCPU-hours."]}}